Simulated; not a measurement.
{"formula": "Zr2SnC", "space_group": "P6_3/mmc", "property": "the elastic constants, and the bulk, shear and Young's moduli", "method": {"name": "small strains, starting from the crystal as relaxed in RPBE", "program": "our DFT code", "run_in": "RPBE", "as_run": ["Our DFT code strained the relaxed crystal, in RPBE."], "in_general": "The cell is strained slightly along each independent direction, its atoms are relaxed, and the elastic constants are read from the stresses, in the ground state's own method and magnetic order. The moduli are Hill's means for a dense polycrystal at 0 K. They say how a perfect crystal gives at first, and nothing of when it yields or breaks. Our DFT code, VASP or ABINIT gives the forces and stresses, and our own scripts fit the constants to them. Outside our DFT code they also relax the atoms, and they correct VASP's stress for its cutoff."}, "notes": ["Our DFT code strained the relaxed crystal, in RPBE."], "values": {"bulk_modulus_in_GPa": 122, "shear_modulus_in_GPa": 77, "Young's_modulus_in_GPa": 192}, "structure": {"cell": {"a": 3.393, "c": 14.845}, "sites": [["Zr", "4f", "1/3", "2/3", 0.5843], ["Sn", "2c", "1/3", "2/3", 0.25], ["C", "2a", 0, 0, 0]], "relaxed_in": "RPBE", "starting_structure": "a calculated one from the Materials Project"}, "notes_on_the_results": {"notes": ["Elastic constants in GPa (atoms relaxed under strains of about 2%, x along a and y in the plane of a and b): C₁₁ = 217, C₁₂ = 59.4, C₁₃ = 81.4, C₃₃ = 216, C₄₄ = 83.8.", "A polycrystal, by Hill's mean: bulk modulus 122 GPa, shear modulus 77.5 GPa, Young's modulus 192 GPa, Poisson's ratio 0.24."]}, "run_times": {"this_calculation": ["Our DFT code, RPBE relaxation in a fixed cell for the elastic constants, 4 runs (8 atoms, 2,000 k-points): from 14 s (4 steps) to 64 s (5 steps) on 16 vCPUs (Intel Xeon), summing to 2.4 min."]}}